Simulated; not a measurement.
{"formula": "TiCoGa5", "space_group": "P4/mmm", "property": "relaxed structure and formation energy", "method": {"name": "r²SCAN", "program": "dft", "known_error": "On alloys and other crystals with few anions or none in our tests, it missed measured formation enthalpies by 0.05 eV per atom and volumes by 1.5% on average. Its competing phases and elements may have used one too. Put on one zero, their energies agreed within 0.13 meV per atom in nine of ten, but about one magnetic run in fifty ended in another state."}, "notes": ["A learned potential took the relaxation's first steps, and DFT finished it. No distortion of lower symmetry was looked for, except any that an order of spins or orbitals brings, so the crystal may be unstable against one.", "The hull is built from a list of measured and predicted phases of these elements, in the same method. Most of those were relaxed by a learned potential and then loosely by DFT, which in a few left the potential's cell as it was.", "In our tests the cohesive energies of 22 transition metals missed by 0.4 eV per atom on average, and a compound carries its elements' errors in proportion.", "The states at the Fermi level are averaged over about 0.1 eV.", "A label such as Ga1 counts that element's sites, in the structure's order.", "The formation energy is relative to ω-Ti (lower in r²SCAN than its usual form), ferromagnetic fcc Co (lower in r²SCAN than its usual form) and α-Ga.", "Our list of phases has no other structure of this formula, so none was compared.", "The relaxed crystal is itself among the listed phases, one from the Materials Project.", "r²SCAN puts the magnetic metals Cr, Fe and Co too low in energy beside many of their compounds, so one that has been made can seem unstable, most of all where that element is among its competing phases. In our tests, the formation energies of CoSb, Co₂P, Zr₂Co, HfCo₂, FeGe, FeSi and Cr₃Si lay about 0.1 to 0.2 eV per atom above measured ones, but those of Pt's alloys with Cr or Fe (CrPt₃, FePt, FePt₃ and Fe₃Pt) lay about as far below."], "values": {"formation_energy_eV_per_atom": -0.321, "energy_above_hull_meV_per_atom": 0, "cohesive_energy_eV_per_atom": 3.69, "band_gap_eV": 0.0, "states_at_fermi_level_per_eV_per_atom": 0.35, "unenhanced_sommerfeld_coefficient_mJ_per_K2_per_mol_of_atoms": 0.83, "density_g_per_cm3": 7.24, "volume_Å3_per_atom": 14.92, "magnetic_order": "none", "dimensions_of_bonding": 3, "is_polar": false, "nearest_neighbours_Å": {"Co–Ga": 2.4, "Ga–Ga": 2.6, "Ti–Ga": 2.78}, "neighbours": {"Ti": "12 Ga (8 at 2.78 and 4 at 2.85 Å)", "Co": "8 Ga at 2.40 Å [cube]", "Ga1": "8 Ga at 2.78 Å and 4 Ti at 2.85 Å [cuboctahedron]", "Ga2": "2 Co at 2.40 Å, 7 Ga (1 at 2.60, 2 at 2.78 and 4 at 2.85 Å) and 2 Ti at 2.78 Å"}, "shortest_distances_of_other_pairs_Å": {"Ti–Co": 3.21}, "lowest_mixture_of_other_formulas": [{"formula": "TiGa3", "space_group": "I4/mmm", "share_of_atoms": 0.5, "formation_energy_eV_per_atom": -0.397, "structure_is_from": "the Materials Project"}, {"formula": "CoGa3", "space_group": "P4_2/mnm", "share_of_atoms": 0.429, "formation_energy_eV_per_atom": -0.187, "structure_is_from": "the Materials Project"}, {"formula": "Co2TiGa", "space_group": "Fm-3m", "share_of_atoms": 0.071, "formation_energy_eV_per_atom": -0.509, "structure_is_from": "the Materials Project"}], "energy_above_that_mixture_meV_per_atom": -6}, "structure": {"cell": {"a": 4.03, "c": 6.429}, "sites": [["Ti", "1a", 0, 0, 0], ["Co", "1b", 0, 0, 0.5], ["Ga", "1c", 0.5, 0.5, 0], ["Ga", "4i", 0, 0.5, 0.2974]], "relaxed_in": "r²SCAN", "before_relaxation": {"source": "a calculated one from the Materials Project", "space_group": "P4/mmm", "cell": {"a": 4.029, "c": 6.442}, "sites": [["Ti", "1a", 0, 0, 0], ["Co", "1b", 0, 0, 0.5], ["Ga", "1c", 0.5, 0.5, 0], ["Ga", "4i", 0, 0.5, 0.298]]}}, "notes_on_the_results": {"notes": ["No lower state came from starting with parallel or opposed spins."]}, "run_times": {"relaxation_and_ground_state": ["The learned potential PET-OMat, first guess at the structure, which DFT may not use (7 atoms): 7 s on 4 vCPUs (AMD EPYC).", "r²SCAN single point, 10 runs: from 6 s (7 atoms, 294 k-points, light settings) to 26 s (14 atoms, 144 k-points, spin-polarised, light settings) on 4 vCPUs (AMD EPYC), summing to 2.4 min.", "r²SCAN relaxation (7 atoms, 384 k-points, 5 steps): 17 s on 4 vCPUs (AMD EPYC).", "r²SCAN single point with band energies (7 atoms, 392 k-points, bands at 193 k-points): 13 s on 4 vCPUs (AMD EPYC).", "Together these used 12 vCPU-minutes."]}}